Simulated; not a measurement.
{"formula": "PtCu2Zn3", "space_group": "P-3m1", "property": "electric field gradients and quadrupole couplings", "method": {"name": "r²SCAN", "program": "dft", "known_error": "These runs use's own PAW data, which differ from the ground state's."}, "notes": ["The gradients are for atoms at rest. Vzz is the tensor's principal value of largest size. A coupling is the size of eQVzz/h, for the isotope's tabulated quadrupole moment Q (Stone, IAEA, INDC(NDS)-0833, 2021). A site's number counts its element's sites in the structure's order.", "Spin–orbit coupling is left out, which can move the gradients at and beside Pt. In our tests it moved some heavy elements' by next to nothing, and Bi's in Bi₂Se₃ by over half.", "We haven't compared a gradient at Pt with measurement, so the known error doesn't cover it."], "structure": {"cell": {"a": 4.198, "c": 10.328}, "sites": [["Pt", "2d", "1/3", "2/3", 0.1701], ["Cu", "1a", 0, 0, 0], ["Cu", "1b", 0, 0, 0.5], ["Cu", "2d", "1/3", "2/3", 0.6662], ["Zn", "2c", 0, 0, 0.256], ["Zn", "2d", "1/3", "2/3", 0.4233], ["Zn", "2d", "1/3", "2/3", 0.9184]], "relaxed_in": "r²SCAN", "starting_structure": "a calculated one from the Alexandria database"}, "values": {"sites": {"Pt": {"Vzz_1e21_V_per_m2": -2.59, "asymmetry": 0.0, "Vzz_axis": "along c (towards a neighbouring Zn)"}, "Cu1": {"Vzz_1e21_V_per_m2": null}, "Cu2": {"Vzz_1e21_V_per_m2": 0.56, "asymmetry": 0.0, "isotope": "63Cu", "quadrupole_coupling_size_MHz": 2.97, "highest_NQR_line_MHz": 1.49}, "Cu3": {"Vzz_1e21_V_per_m2": null}, "Zn1": {"Vzz_1e21_V_per_m2": 2.22, "asymmetry": 0.0, "isotope": "67Zn", "quadrupole_coupling_size_MHz": 6.54, "highest_NQR_line_MHz": 1.96}, "Zn2": {"Vzz_1e21_V_per_m2": -2.26, "asymmetry": 0.0, "isotope": "67Zn", "quadrupole_coupling_size_MHz": 6.67, "highest_NQR_line_MHz": 2.0}, "Zn3": {"Vzz_1e21_V_per_m2": null}}}, "ground_state": {"method": "r²SCAN", "program": "dft", "energy_above_hull_meV_per_atom": 21, "magnetic_order": "none"}, "notes_on_the_results": {"notes": ["In 10²¹ V/m², Vzz comes out as +0.2 (asymmetry 0.00) at Cu1, −0.36 (asymmetry 0.00) at Cu3 and −0.04 (asymmetry 0.00) at Zn3. That isn't given as a value, since it changes much with the k-points.", "By Löwdin's projections in the DFT code, Pt's d orbitals hold 9.39 electrons, and dxy + dx²−y² − (dxz + dyz)/2 − dz² is 0.00, with z along the axis of Vzz. These counts move charge from anions to cations, so they compare only between sites with like neighbours, and to about 0.03 electron. A positive imbalance makes Vzz more positive, but uneven p orbitals, which aren't counted, often outweigh it.", "The gradient at Pt is what is left of large parts that cancel.", "At Cu2, Zn1 and Zn2, a coarser mesh of k-points may change the gradient by up to a quarter, or by 0.04 × 10²¹ V/m² where it is small."]}, "run_times": {"this_property": ["r²SCAN single point with electric field gradients (12 atoms, 1,125 k-points): 62 s on 4 vCPUs (Intel Xeon).", "r²SCAN single point with electric field gradients on a coarser k-mesh as a check (12 atoms, 576 k-points): 53 s on 4 vCPUs (Intel Xeon).", "r²SCAN single point (12 atoms, 576 k-points): 35 s on 4 vCPUs (AMD EPYC).", "Together these used 10 vCPU-minutes."]}}